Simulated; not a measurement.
{"formula": "C6H6CuN2O4", "space_group": "C2/c", "property": "electric field gradients and quadrupole couplings", "method": {"name": "r²SCAN+rVV10", "program": "dft", "known_error": "In our tests on 74 crystals, none a known magnet or with a U, 83 quadrupole couplings lay typically 10% from the measured ones, but small ones can be far off, and in four salts with nearly degenerate d orbitals Fe's Mössbauer splittings were mostly 1.6 to 3 times too large."}, "notes": ["The gradients are for atoms at rest. Vzz is the tensor's principal value of largest size. A coupling is the size of eQVzz/h, for the isotope's tabulated quadrupole moment Q (Stone, IAEA, INDC(NDS)-0833, 2021). A site's number counts its element's sites in the structure's order.", "The gradients are those of the magnetic state, whose order, uneven filling of the orbitals or slight distortion can give a site a gradient or an asymmetry that the structure's symmetry forbids. Where it makes a site's atoms differ, the largest is given. An NQR line leaves out the hyperfine field of that order, which would split it.", "Our tests had no ²H, and no ¹⁴N in a molecule. Where water or a CH₃, NH₃ or NH₄ group turns, a measured coupling is an average, and can be far smaller.", "The remaining notes are on the crystal's structure and ground state.", "r²SCAN binds monovalent Cu in oxides too weakly against divalent Cu and the metal, by about 0.1 eV for each Cu atom in our test against measurement. So it makes Cu₂O unstable against CuO and Cu, though the real one is stable.", "Without a U, the gap in r²SCAN+rVV10 of a compound with moments on an open d shell can be several times too narrow.", "r²SCAN+rVV10 can choose the wrong magnetic order, or give one to a crystal that really has none."], "caution": "Some of these results are doubtful; see the notes after them.", "values": {"sites": {"Cu": {"Vzz_1e21_V_per_m2": -13.6, "asymmetry": 0.2, "Vzz_axis": "at 84° to its shortest bond (to O)", "isotope": "63Cu", "quadrupole_coupling_size_MHz": 72.3, "highest_NQR_line_MHz": 36.4}, "C1": {"Vzz_1e21_V_per_m2": 3.26, "asymmetry": 0.19}, "C2": {"Vzz_1e21_V_per_m2": -3.41, "asymmetry": 0.99}, "C3": {"Vzz_1e21_V_per_m2": 4.24, "asymmetry": 0.74}, "C4": {"Vzz_1e21_V_per_m2": 4.13, "asymmetry": 0.53}, "O1": {"Vzz_1e21_V_per_m2": -14.0, "asymmetry": 0.29, "isotope": "17O", "quadrupole_coupling_size_MHz": 8.68, "highest_NQR_line_MHz": 2.56}, "O2": {"Vzz_1e21_V_per_m2": 9.45, "asymmetry": 0.93, "isotope": "17O", "quadrupole_coupling_size_MHz": 5.85, "highest_NQR_line_MHz": 1.56}, "N": {"Vzz_1e21_V_per_m2": -6.24, "asymmetry": 0.17, "isotope": "14N", "quadrupole_coupling_size_MHz": 3.08, "highest_NQR_line_MHz": 2.44}, "H1": {"Vzz_1e21_V_per_m2": 2.82, "asymmetry": 0.04, "isotope": "2H", "quadrupole_coupling_size_MHz": 0.195, "highest_NQR_line_MHz": 0.148}, "H2": {"Vzz_1e21_V_per_m2": 2.7, "asymmetry": 0.08, "isotope": "2H", "quadrupole_coupling_size_MHz": 0.186, "highest_NQR_line_MHz": 0.143}, "H3": {"Vzz_1e21_V_per_m2": 2.54, "asymmetry": 0.03, "isotope": "2H", "quadrupole_coupling_size_MHz": 0.175, "highest_NQR_line_MHz": 0.133}, "H4": {"Vzz_1e21_V_per_m2": 2.76, "asymmetry": 0.07, "isotope": "2H", "quadrupole_coupling_size_MHz": 0.191, "highest_NQR_line_MHz": 0.146}}}, "structure": {"cell": {"a": 13.921, "b": 7.59, "c": 8.451, "beta": 124.71}, "sites": [["Cu", "4c", 0.25, 0.25, 0], ["C", "4e", 0, 0.1653, 0.25], ["C", "4e", 0, 0.8122, 0.25], ["C", "8f", 0.1024, 0.071, 0.365], ["C", "8f", 0.1649, 0.4603, 0.6595], ["O", "8f", 0.1468, 0.4981, 0.0022], ["O", "8f", 0.2162, 0.3185, 0.7489], ["N", "8f", 0.102, 0.1057, 0.8617], ["H", "4e", 0, 0.3076, 0.25], ["H", "4e", 0, 0.6698, 0.25], ["H", "8f", 0.1363, 0.4509, 0.2282], ["H", "8f", 0.1862, 0.1343, 0.4597]], "relaxed_in": "r²SCAN+rVV10", "starting_structure": "a measured one from the Crystallography Open Database"}, "ground_state": {"method": "r²SCAN+rVV10", "program": "dft", "energy_above_hull_meV_per_atom": 245, "magnetic_order": "antiferromagnetic"}, "notes_on_the_results": {"notes": ["By Löwdin's projections, Cu's d orbitals hold 9.30 electrons, and dxy + dx²−y² − (dxz + dyz)/2 − dz² is −0.60, with z along the axis of Vzz. These counts move charge from anions to cations, so they compare only between sites with like neighbours, and to about 0.03 electron. A positive imbalance makes Vzz more positive, but uneven p orbitals, which aren't counted, often outweigh it.", "Where the asymmetry is near 1, Vzz's sign and axis say little."]}, "run_times": {"this_property": ["r²SCAN+rVV10 single point with electric field gradients (76 atoms, 60 k-points, spin-polarised): 50 s on 16 vCPUs (AMD EPYC).", "r²SCAN+rVV10 single point (76 atoms, 60 k-points, spin-polarised): 74 s on 16 vCPUs (AMD EPYC).", "Together these used 33 vCPU-minutes."]}}